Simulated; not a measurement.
{"title": "Co-reactant's ligand exchange, on α-cristobalite SiO₂(101) with 4.9 single silanols per nm²: first CoCp₂ binds at O–H and loses Cp as CpH; and in this step NH₃ replaces the grafted group's Cp with NH₂, releasing CpH", "sort": "co-reactant's ligand exchange", "process": "Steps of this sort occur in a co-reactant's half-cycle of atomic layer deposition. These molecules and this surface are one of many combinations that were calculated for comparison, and need not be a working process.", "equation": "O–Co(C₅H₅)* + NH₃ → O–Co(NH₂)* + CpH", "notation": "A star marks what is bound to the surface. The atoms before a grafted atom count the surface's hydrogens that its ligands have taken, and it may be bonded to more. Cp is cyclopentadienyl.", "surface": "α-cristobalite SiO₂(101) with 4.9 single silanols per nm², carrying the product of O–H* + CoCp₂ → O–Co(C₅H₅)* + CpH. Its Co atom is bonded to one O and one OH of the face's own", "molecules": ["CoCp₂, bis(cyclopentadienyl)cobalt", "NH₃, ammonia", "CpH, cyclopentadiene"], "series": [{"series": "on α-cristobalite SiO₂(101) with 4.9 single silanols per nm²: first M(C₅H₅)₂ binds at O–H and loses Cp as CpH; and in this step NH₃ replaces the grafted group's Cp with NH₂, releasing CpH", "what_changes": "the central atom M", "here": "Co"}, {"series": "on α-cristobalite SiO₂(101) with 4.9 single silanols per nm²: first CoL₂ binds at O–H and loses L as HL; and in this step NH₃ replaces the grafted group's L with NH₂, releasing HL", "what_changes": "the ligand L", "here": "Cp"}, {"series": "on α-cristobalite SiO₂(101) with 4.9 single silanols per nm²: first CoCp₂ binds at O–H and loses Cp as CpH; and in this step HY replaces the grafted group's Cp with Y, releasing CpH", "what_changes": "the molecule HY", "here": "NH₃"}], "method": {"slab": "The slab was cut from the bulk crystal, with two sheets of tetrahedra. Its lowest layers are held at the bulk's places, and their cut bonds are capped with H. Its top was annealed with the learned potential PET-MAD-S 1.6, and r²SCAN+rVV10 then chose among several forms. The cell has r²SCAN+rVV10's own lattice constants. For this record DFT relaxed all but the 40 held atoms of the slab's 122 (CoSi₃₂C₅H₂₀O₆₄), in a periodic cell of 12.86 by 12.86 Å at 99° (1.63 nm²) that is 25 Å high.", "dft": "Plane-wave PAW DFT in our DFT code, with a cutoff of 540 eV (around which the plane waves fade out), the Γ point alone, Gaussian smearing of 0.01 eV and a dipole correction. Each gas is one molecule in a box, at the same cutoff. Structures were converged on r²SCAN+rVV10's own forces, to 0.03 eV/Å unless a doubt says otherwise, by our optimiser, in which a learned potential only chooses the next point. Each energy is then a single point with a search for lower electronic states, magnetic ones included. The values in HSE06-D3(BJ), rev-vdW-DF2, RPBE and ωB97M-V are such single points on r²SCAN+rVV10's structures, and not those methods' own minima or saddles. RPBE has no dispersion term, so can put a state that dispersion binds, as it does a large adsorbed molecule, far too high.", "search": "Paths were searched with the potential PET-MAD (PET-MAD-S 1.6, learned from r²SCAN without spin), with D3(BJ) added. From 6 choices of reacting atoms it relaxed 208 poses with the bonds half made, tried to climb from 30 of them to saddles, and drove the bonds from 20 other starts, and found 28 paths, repeats included. The choices were of these sorts: at the grafted Co, with the molecule's hydrogen going straight to the C₅H₅; at the grafted Co, with the molecule's proton passed on by an OH bonded to one Si; at the grafted Co, with the molecule's proton passed on by an OH bonded to one Co and one Si. A second learned potential made 146 further searches for saddles and relaxed 200 poses of the adsorbed gas. 6 of the lowest paths were then tried in DFT. The record gives one that runs downhill from the gas if there is one, and otherwise the lowest, preferring those without side reactions. Each saddle has a negative curvature in DFT, and was followed down on both sides. A lower path, or another reaction altogether, may exist. Any barrier between the gas and the path's start wasn't searched for in DFT.", "zero_point_terms": "They are harmonic, from the vibrations of 18 atoms at and around the reacting bonds, with all the others held. Each is for r²SCAN+rVV10's own states, and needn't suit a method whose value is between others.", "warnings": "The optimiser's points go through the program's interface for dynamics, which can warn of a trajectory's energy whenever the search jumps to an unrelated structure. A real change of electronic state at a given structure shows against its single point, and is then listed as a doubt."}, "known_errors": ["This sort of step missed our check against measurements. Against 4 measured apparent activation energies, of silanes with silica's OH and of water with Al–CH₃, with zero-point terms added, r²SCAN+rVV10 was off by 0.27 eV on average (31% of their mean size), and too low in 2. On the same structures the error was 0.26 eV (30%) in HSE06-D3(BJ), 0.28 eV (33%) in rev-vdW-DF2, 0.48 eV (56%) in RPBE. Of 5 differences over 0.3 eV between those cases, r²SCAN+rVV10 had the right sign in 3, and was off by 0.45 eV (55%) on average. One reference was measured in supercritical CO₂, and one is our slope through two measured rates. No barrier of a metal precursor, or on a nitride, was checked. As a rough test of energies, one molecule's ligand exchanges in r²SCAN+rVV10 released this share of a whole cycle's measured heat, which includes the film's condensation: 72% for Al₂O₃.", "In 97 random steps of this kind, searched with one potential, a second search with twice the tries found a path more than 0.1 eV lower, or one with no barrier, in 16, where barriers averaged 0.9 eV. Three slower ones hadn't ended, and neither search can find a mechanism that wasn't among its routes.", "On our structures, mostly of non-metals, VASP's single points repeated 133 of r²SCAN+rVV10's barriers to 0.008 eV on average (1% of their mean size), and 159 reaction energies to 0.012 eV (1%). A finer k-mesh moved such values by under 0.01 eV on average (under 1%), and by 0.17 eV at most.", "Energies are electronic ones, extrapolated to no smearing, with no zero-point, thermal or entropy terms and no spin–orbit coupling. They hold for this slab and coverage, and the slab's size wasn't varied for this case."], "doubts": ["Some of these results are doubtful; see the notes after them."], "reacting_bonds": {"site_and_mechanism": "at the grafted Co, with the molecule's proton passed on by an OH bonded to one Co and one Si", "bonds_to_form": ["Co112–N123", "H124–O104", "H108–C113"], "bonds_to_break": ["N123–H124", "O104–H108"], "bonds_free_to_break_or_stay": ["Co112–C113", "Co112–C114", "Co112–C115", "Co112–C116", "Co112–C117"]}, "outcome": "One saddle was found on the path. The path's largest rise is from the path's start to the products apart.", "values": [{"quantity": "barrier", "definition": "The energy of the saddle less that of the path's start.", "eV": {"r²SCAN+rVV10": 1.67, "HSE06-D3(BJ)": 1.93, "rev-vdW-DF2": 1.7, "RPBE": 1.85, "ωB97M-V": 2.04}, "agreement": "The slab's 4 methods with dispersion span 0.37 eV, or 22% of r²SCAN+rVV10's value.", "zero_point_term_to_add_eV": {"r²SCAN+rVV10": -0.09}}, {"quantity": "saddle's energy from the gas", "definition": "The energy of the saddle less that of the reactants apart. It's negative where the saddle lies below the gas's level.", "eV": {"r²SCAN+rVV10": 0.45, "HSE06-D3(BJ)": 1.1, "rev-vdW-DF2": -0.01, "RPBE": 0.81, "ωB97M-V": 1.17}, "agreement": "The slab's 4 methods with dispersion lie on both sides of zero, and span 1.18 eV, or 262% of r²SCAN+rVV10's value. RPBE, without dispersion, has the same sign as r²SCAN+rVV10.", "zero_point_term_to_add_eV": {"r²SCAN+rVV10": 0.08}}, {"quantity": "reverse barrier", "definition": "The energy of the saddle less that of the path's end.", "eV": {"r²SCAN+rVV10": 0.35, "HSE06-D3(BJ)": 0.35, "rev-vdW-DF2": 0.35, "RPBE": 0.52, "ωB97M-V": 0.3}, "agreement": "The slab's 4 methods with dispersion span 0.05 eV, or 14% of r²SCAN+rVV10's value.", "zero_point_term_to_add_eV": {"r²SCAN+rVV10": -0.03}}, {"quantity": "largest rise", "definition": "Each method's own largest rise from one state to a later one, between the reactants and the products, among the states that it calculated. In r²SCAN+rVV10 it's from the path's start to the products apart.", "eV": {"r²SCAN+rVV10": 2.56, "HSE06-D3(BJ)": 2.14, "rev-vdW-DF2": 2.89, "RPBE": 1.85, "ωB97M-V": 2.23}, "agreement": "The slab's 4 methods with dispersion span 0.75 eV, or 29% of r²SCAN+rVV10's value.", "zero_point_term_to_add_eV": {"r²SCAN+rVV10": -0.18}}, {"quantity": "adsorption energy", "definition": "The energy of the path's start less that of the reactants apart. It's negative where the gas binds, before it reacts. Only places near the reacting sites were searched.", "eV": {"r²SCAN+rVV10": -1.22, "HSE06-D3(BJ)": -0.83, "rev-vdW-DF2": -1.7, "RPBE": -1.03, "ωB97M-V": -0.87}, "agreement": "The slab's 4 methods with dispersion agree on the sign, and span 0.87 eV, or 71% of r²SCAN+rVV10's value. RPBE, without dispersion, has the same sign as r²SCAN+rVV10.", "zero_point_term_to_add_eV": {"r²SCAN+rVV10": 0.17}}, {"quantity": "reaction energy", "definition": "The energy of the products apart less that of the reactants apart. It's negative where the step releases energy. The surface after was relaxed from this path's end, and may not be in its lowest form.", "eV": {"r²SCAN+rVV10": 1.34, "HSE06-D3(BJ)": 1.31, "rev-vdW-DF2": 1.19, "RPBE": 0.78, "ωB97M-V": 1.36}, "agreement": "The slab's 4 methods with dispersion agree on the sign, and span 0.17 eV, or 13% of r²SCAN+rVV10's value. RPBE, without dispersion, has the same sign as r²SCAN+rVV10.", "zero_point_term_to_add_eV": {"r²SCAN+rVV10": -0.02}}, {"quantity": "reaction energy to the lowest product found", "definition": "The same equation's energy, to the lowest product of a separate search over sites and conformers, which a learned potential proposed and DFT relaxed. No path to that product was calculated. This case's series take this value. Its route or site, before it relaxed: at the grafted Co, with the molecule's proton passed on by an OH bonded to one Co and one Si. In it O104 is bonded to H124, Si81 and Co112; Co112 is bonded to O98, N123 and O104; N123 is bonded to H126, H125 and Co112; H124 is bonded to O104.", "eV": {"r²SCAN+rVV10": 0.88, "HSE06-D3(BJ)": 0.83, "rev-vdW-DF2": 0.85, "RPBE": 0.69, "ωB97M-V": 0.89}, "agreement": "The slab's 4 methods with dispersion agree on the sign, and span 0.06 eV, or 7% of r²SCAN+rVV10's value. RPBE, without dispersion, has the same sign as r²SCAN+rVV10."}, {"quantity": "reaction energy before anything leaves", "definition": "The energy of the path's end less that of the reactants apart.", "eV": {"r²SCAN+rVV10": 0.1, "HSE06-D3(BJ)": 0.75, "rev-vdW-DF2": -0.35, "RPBE": 0.29, "ωB97M-V": 0.87}, "agreement": "The slab's 4 methods with dispersion disagree on the sign, and span 1.22 eV. RPBE, without dispersion, has the same sign as r²SCAN+rVV10.", "zero_point_term_to_add_eV": {"r²SCAN+rVV10": 0.1}}, {"quantity": "desorption energy of what leaves", "definition": "The energy of the products apart less that of the path's end. It includes the surface's relaxation afterwards, and no barrier to it was searched for.", "eV": {"r²SCAN+rVV10": 1.24, "HSE06-D3(BJ)": 0.56, "rev-vdW-DF2": 1.54, "RPBE": 0.48, "ωB97M-V": 0.49}, "agreement": "The slab's 4 methods with dispersion agree on the sign, and span 1.05 eV, or 85% of r²SCAN+rVV10's value. RPBE, without dispersion, has the same sign as r²SCAN+rVV10.", "zero_point_term_to_add_eV": {"r²SCAN+rVV10": -0.12}}], "rate_constants": {"about": "log₁₀ of rates in s⁻¹ over one saddle at one site, by harmonic transition-state theory. Each takes its method's energies, and r²SCAN+rVV10's quantum vibrations of the atoms that the zero-point terms cover, with those under 50 cm⁻¹ raised to that. The spread is that of the methods with dispersion. It isn't the whole error, since tunnelling, other paths, anharmonic motion and the other atoms' entropy are left out. None is given where a barrier is too low for the theory, or from a molecule that the method binds by under 3kT. They haven't been checked against measurements, and aren't rates of growth or etching.", "tables": [{"of": "From the gas over the saddle. It's for a free site and an ideal gas at 1 Torr, and holds while adsorbed molecules mostly desorb again. None is given where they would mostly fill the site. The products lie above this saddle, so the whole step can be far slower.", "rates": [{"celsius": 100, "log10_per_second": {"r²SCAN+rVV10": null, "HSE06-D3(BJ)": -15.2, "rev-vdW-DF2": null, "RPBE": null, "ωB97M-V": -16.2}}, {"celsius": 200, "log10_per_second": {"r²SCAN+rVV10": null, "HSE06-D3(BJ)": -12.0, "rev-vdW-DF2": null, "RPBE": -9.0, "ωB97M-V": -12.8}}, {"celsius": 300, "log10_per_second": {"r²SCAN+rVV10": -4.2, "HSE06-D3(BJ)": -10.0, "rev-vdW-DF2": null, "RPBE": -7.4, "ωB97M-V": -10.6}}, {"celsius": 400, "log10_per_second": {"r²SCAN+rVV10": -3.6, "HSE06-D3(BJ)": -8.5, "rev-vdW-DF2": null, "RPBE": -6.4, "ωB97M-V": -9.0}}]}, {"of": "From the path's start over the saddle. The molecule can desorb instead, so this doesn't rank gases by how readily they react. The products lie above this saddle, so the whole step can be far slower.", "rates": [{"celsius": 100, "log10_per_second": {"r²SCAN+rVV10": -9.6, "HSE06-D3(BJ)": -13.2, "rev-vdW-DF2": -10.0, "RPBE": -12.0, "ωB97M-V": -14.7}, "spread_in_decades": 5.1}, {"celsius": 200, "log10_per_second": {"r²SCAN+rVV10": -5.2, "HSE06-D3(BJ)": -8.0, "rev-vdW-DF2": -5.5, "RPBE": -7.1, "ωB97M-V": -9.1}, "spread_in_decades": 3.9}, {"celsius": 300, "log10_per_second": {"r²SCAN+rVV10": -2.3, "HSE06-D3(BJ)": -4.6, "rev-vdW-DF2": -2.5, "RPBE": -3.9, "ωB97M-V": -5.6}, "spread_in_decades": 3.3}, {"celsius": 400, "log10_per_second": {"r²SCAN+rVV10": -0.3, "HSE06-D3(BJ)": -2.2, "rev-vdW-DF2": -0.5, "RPBE": -1.6, "ωB97M-V": -3.1}, "spread_in_decades": 2.8}]}, {"of": "Backwards from the path's end over the saddle. The molecule can desorb instead, so this doesn't rank gases by how readily they react.", "rates": [{"celsius": 100, "log10_per_second": {"r²SCAN+rVV10": 7.8, "HSE06-D3(BJ)": 7.8, "rev-vdW-DF2": 7.9, "RPBE": 5.5, "ωB97M-V": 8.5}, "spread_in_decades": 0.7}, {"celsius": 200, "log10_per_second": {"r²SCAN+rVV10": 8.7, "HSE06-D3(BJ)": 8.7, "rev-vdW-DF2": 8.8, "RPBE": 7.0, "ωB97M-V": 9.3}, "spread_in_decades": 0.6}, {"celsius": 300, "log10_per_second": {"r²SCAN+rVV10": 9.4, "HSE06-D3(BJ)": 9.3, "rev-vdW-DF2": 9.4, "RPBE": 7.9, "ωB97M-V": 9.8}, "spread_in_decades": 0.5}, {"celsius": 400, "log10_per_second": {"r²SCAN+rVV10": 9.8, "HSE06-D3(BJ)": 9.8, "rev-vdW-DF2": 9.8, "RPBE": 8.5, "ωB97M-V": 10.2}, "spread_in_decades": 0.4}]}]}, "notes": ["HSE06-D3(BJ)'s values are less sure, since the program warned of the surface before the step (dispersion reference change)."], "states": {"about": "All of these are r²SCAN+rVV10's, unless a key names another method. An atom's number is its place in the cell, and a bonded neighbour is any atom within about 1.3 times the sum of the covalent radii, which at a saddle can be a mere contact. Energies count from the surface before the step, with any arriving gas far away. An imaginary wavenumber is from DFT's curvature along a direction that the optimiser's model gave, so its size is a lower limit. Stiff vibrations are the harmonic ones above 1300 cm⁻¹, of the atoms around the reacting bonds alone. Atoms' moments are Hirshfeld's. A slab's gap and edges are those of the whole thin slab at its k-points, surface states and underside included, so they aren't the material's own. Where a molecule has no bound empty level, its LUMO is a state of its box. The dipole is the whole cell's, and is positive where its positive end is on top.", "in_order": [{"state": "the surface before the step", "is": "a minimum", "lengths_Å": {"H108–C113": 3.69, "O104–H108": 0.96, "Co112–C113": 2.24, "Co112–C114": 2.17, "Co112–C115": 2.14, "Co112–C116": 2.2, "Co112–C117": 2.28}, "bonded_neighbours_Å": {"O104": "H108 0.96, Si81 1.66, Co112 2.20", "H108": "O104 0.96", "Co112": "O98 1.88, O104 2.20, C115 2.14, C114 2.17, C116 2.20, C113 2.24, C117 2.28", "C113": "H118 1.08, C117 1.42, C114 1.42, Co112 2.24", "C114": "H119 1.08, C113 1.42, C115 1.43, Co112 2.17", "C115": "H120 1.08, C116 1.42, C114 1.43, Co112 2.14", "C116": "H121 1.08, C117 1.42, C115 1.42, Co112 2.20", "C117": "H122 1.08, C113 1.42, C116 1.42, Co112 2.28"}, "bader_charges_e": {"O104": -1.43, "H108": 0.62, "Co112": 1.15, "C113": -0.12, "C114": -0.15, "C115": -0.15, "C116": -0.13, "C117": -0.1}, "moments_muB": {"cell": 3.0, "Co112": 2.49, "C117": 0.11}, "gap_eV": {"r²SCAN+rVV10": 1.77, "HSE06-D3(BJ)": 3.63}, "band_edges_from_the_vacuum_eV": {"r²SCAN+rVV10": {"highest_filled": -5.09, "lowest_empty": -3.32}, "HSE06-D3(BJ)": {"highest_filled": -5.83, "lowest_empty": -2.2}}, "dipole_e_Å": 0.08}, {"state": "the arriving gas", "is": "a molecule of NH₃", "lengths_Å": {"N123–H124": 1.01}, "stiff_vibrations_per_cm": [1670, 1671, 3475, 3592, 3594], "bonded_neighbours_Å": {"N123": "H126 1.01, H124 1.01, H125 1.01", "H124": "N123 1.01"}, "bader_charges_e": {"N123": -1.05, "H124": 0.35}, "homo_lumo_gap_eV": {"r²SCAN+rVV10": 6.23, "HSE06-D3(BJ)": 6.76}}, {"state": "the path's start", "is": "a minimum", "energy_eV": -1.22, "lengths_Å": {"Co112–N123": 1.97, "H124–O104": 2.03, "H108–C113": 4.49, "N123–H124": 1.02, "O104–H108": 0.97, "Co112–C113": 2.1, "Co112–C114": 2.05, "Co112–C115": 2.07, "Co112–C116": 2.08, "Co112–C117": 2.06}, "bonded_neighbours_Å": {"O104": "H108 0.97, Si81 1.63", "H108": "O104 0.97", "Co112": "O98 1.88, N123 1.97, C114 2.05, C117 2.06, C115 2.07, C116 2.08, C113 2.10", "C113": "H118 1.08, C114 1.41, C117 1.43, Co112 2.10", "C114": "H119 1.08, C113 1.41, C115 1.44, Co112 2.05", "C115": "H120 1.08, C116 1.41, C114 1.44, Co112 2.07", "C116": "H121 1.08, C115 1.41, C117 1.43, Co112 2.08", "C117": "H122 1.08, C113 1.43, C116 1.43, Co112 2.06", "N123": "H126 1.01, H125 1.02, H124 1.02, Co112 1.97", "H124": "N123 1.02"}, "bader_charges_e": {"O104": -1.45, "H108": 0.63, "Co112": 0.95, "C113": -0.1, "C114": -0.14, "C115": -0.13, "C116": -0.1, "C117": -0.14, "N123": -1.09, "H124": 0.45, "sum over the atoms from the gas": 0.16}, "moments_muB": {"cell": 1.0, "Co112": 0.91}, "gap_eV": {"r²SCAN+rVV10": 2.06, "HSE06-D3(BJ)": 3.95}, "dipole_e_Å": 0.49, "other_bonds_since_the_reactants": "O104–Co112 parted"}, {"state": "the saddle", "is": "a saddle", "energy_eV": 0.45, "lengths_Å": {"Co112–N123": 1.95, "H124–O104": 1.78, "H108–C113": 1.23, "N123–H124": 1.04, "O104–H108": 1.62, "Co112–C113": 2.11, "Co112–C114": 2.05, "Co112–C115": 2.07, "Co112–C116": 2.09, "Co112–C117": 2.08}, "angles_deg": {"H124–N123–Co112": 97, "C113–Co112–N123": 108, "C114–Co112–N123": 93, "C115–Co112–N123": 114, "C116–Co112–N123": 154, "C117–Co112–N123": 149, "N123–H124–O104": 151, "H108–O104–H124": 79, "O104–H108–C113": 166, "Co112–C113–H108": 68}, "imaginary_wavenumber_per_cm": 123, "bonded_neighbours_Å": {"O104": "Si81 1.58", "H108": "C113 1.23", "Co112": "O98 1.84, N123 1.95, C114 2.05, C115 2.07, C117 2.08, C116 2.09, C113 2.11", "C113": "H118 1.09, H108 1.23, C117 1.48, C114 1.48, Co112 2.11", "C114": "H119 1.08, C115 1.40, C113 1.48, Co112 2.05", "C115": "H120 1.08, C114 1.40, C116 1.44, Co112 2.07", "C116": "H121 1.08, C117 1.40, C115 1.44, Co112 2.09", "C117": "H122 1.08, C116 1.40, C113 1.48, Co112 2.08", "N123": "H126 1.01, H125 1.02, H124 1.04, Co112 1.95", "H124": "N123 1.04"}, "bader_charges_e": {"O104": -1.56, "H108": 0.27, "Co112": 1.09, "C113": -0.17, "C114": -0.12, "C115": -0.09, "C116": -0.09, "C117": -0.09, "N123": -1.14, "H124": 0.49}, "moments_muB": {"cell": 1.0, "Co112": 1.01}, "gap_eV": {"r²SCAN+rVV10": 2.05, "HSE06-D3(BJ)": 3.89}, "dipole_e_Å": 1.13, "other_bonds_since_the_reactants": "O104–Co112 parted"}, {"state": "the path's end", "is": "a minimum", "energy_eV": 0.1, "lengths_Å": {"Co112–N123": 1.86, "H124–O104": 1.02, "H108–C113": 1.1, "N123–H124": 1.65, "O104–H108": 4.13, "Co112–C113": 2.4, "Co112–C114": 2.03, "Co112–C115": 2.0, "Co112–C116": 2.07, "Co112–C117": 2.15}, "bonded_neighbours_Å": {"O104": "H124 1.02, Si81 1.61", "H108": "C113 1.10", "Co112": "O98 1.85, N123 1.86, C115 2.00, C114 2.03, C116 2.07, C117 2.15", "C113": "H108 1.10, H118 1.10, C117 1.51, C114 1.51", "C114": "H119 1.08, C115 1.40, C113 1.51, Co112 2.03", "C115": "H120 1.08, C114 1.40, C116 1.45, Co112 2.00", "C116": "H121 1.08, C117 1.38, C115 1.45, Co112 2.07", "C117": "H122 1.08, C116 1.38, C113 1.51, Co112 2.15", "N123": "H126 1.02, H125 1.02, Co112 1.86", "H124": "O104 1.02"}, "bader_charges_e": {"O104": -1.52, "H108": 0.06, "Co112": 1.11, "C113": 0.02, "C114": -0.12, "C115": -0.11, "C116": -0.09, "C117": -0.11, "N123": -1.12, "H124": 0.64}, "moments_muB": {"cell": 1.0, "Co112": 1.14}, "gap_eV": {"r²SCAN+rVV10": 1.6, "HSE06-D3(BJ)": 3.72}, "dipole_e_Å": 0.89, "other_bonds_since_the_reactants": "O104–Co112 parted"}, {"state": "the surface after the step", "is": "a minimum", "lengths_Å": {"Co112–N123": 1.81, "H124–O104": 0.97, "N123–H124": 2.57}, "stiff_vibrations_per_cm": [1568, 3493, 3592, 3772], "bonded_neighbours_Å": {"O104": "H124 0.97, Si81 1.67, Co112 2.16", "Co112": "N123 1.81, O98 1.83, O104 2.16", "N123": "H125 1.01, H126 1.01, Co112 1.81", "H124": "O104 0.97"}, "bader_charges_e": {"O104": -1.44, "Co112": 1.18, "N123": -1.21, "H124": 0.64}, "moments_muB": {"cell": 3.0, "Co112": 2.57, "N123": 0.22}, "gap_eV": {"r²SCAN+rVV10": 2.14, "HSE06-D3(BJ)": 4.17}, "band_edges_from_the_vacuum_eV": {"r²SCAN+rVV10": {"highest_filled": -5.66, "lowest_empty": -3.51}, "HSE06-D3(BJ)": {"highest_filled": -6.71, "lowest_empty": -2.54}}, "dipole_e_Å": 0.14}, {"state": "the leaving gas", "is": "a molecule of C₅H₆", "lengths_Å": {"H108–C113": 1.1}, "bonded_neighbours_Å": {"H108": "C113 1.10", "C113": "H108 1.10, H118 1.10, C114 1.50, C117 1.50", "C114": "H119 1.08, C115 1.35, C113 1.50", "C115": "H120 1.08, C114 1.35, C116 1.46", "C116": "H121 1.08, C117 1.35, C115 1.46", "C117": "H122 1.08, C116 1.35, C113 1.50"}, "bader_charges_e": {"H108": 0.03, "C113": 0.02, "C114": -0.05, "C115": -0.04, "C116": -0.04, "C117": -0.05}, "homo_lumo_gap_eV": {"r²SCAN+rVV10": 4.15, "HSE06-D3(BJ)": 5.0}}]}, "structures": {"about": "Positions in Å of the reacting groups and the atoms that hold them, with the vacuum along +z. The slab is periodic in its plane, so two bonded atoms may be printed a cell apart. The minima and saddles are r²SCAN+rVV10's.", "the path's start": "Si81 5.02 12.23 12.75; O98 1.24 11.62 13.67; O104 4.83 11.53 14.21; H108 4.82 10.56 14.21; Co112 1.08 10.95 15.42; C113 1.00 8.90 15.88; C114 1.13 9.70 17.05; C115 -0.01 10.58 17.13; C116 -0.82 10.34 16.01; C117 -0.18 9.33 15.21; H118 1.70 8.16 15.53; H119 1.95 9.65 17.75; H120 -0.19 11.30 17.92; H121 -1.73 10.86 15.75; H122 -0.54 8.96 14.27; N123 2.43 12.29 15.92; H124 3.27 12.11 15.37; H125 2.12 13.23 15.67; H126 2.69 12.31 16.90", "the saddle": "Si81 5.04 12.13 12.85; O98 1.32 11.49 13.80; O104 4.86 11.38 14.23; H108 3.95 10.40 15.14; Co112 2.08 11.10 15.43; C113 3.49 9.63 15.99; C114 3.01 10.44 17.13; C115 1.62 10.29 17.29; C116 1.15 9.42 16.25; C117 2.25 9.02 15.48; H118 4.40 9.02 16.08; H119 3.64 11.07 17.74; H120 1.01 10.79 18.02; H121 0.12 9.15 16.06; H122 2.20 8.39 14.60; N123 2.95 12.84 15.53; H124 3.85 12.56 15.10; H125 2.51 13.56 14.96; H126 3.10 13.22 16.45", "the path's end": "Si81 5.05 12.16 12.78; O98 1.23 11.53 13.69; O104 4.88 11.30 14.13; H108 2.18 8.32 15.08; Co112 1.29 10.78 15.38; C113 1.31 8.41 15.74; C114 1.51 9.41 16.86; C115 0.34 10.17 17.03; C116 -0.52 9.92 15.90; C117 0.10 9.02 15.07; H118 1.11 7.39 16.11; H119 2.36 9.41 17.53; H120 0.14 10.86 17.85; H121 -1.46 10.42 15.70; H122 -0.28 8.70 14.11; N123 2.81 11.79 15.74; H124 4.11 11.47 14.78; H125 2.65 12.73 15.38; H126 3.04 11.90 16.72"}, "notes_on_the_results": {"doubts": ["The total spin changes between the reactants apart and the path's start. The crossing between the spin states wasn't calculated, and may lie higher or slow the step.", "The total spin changes between the path's end and the products apart. The crossing between the spin states wasn't calculated, and may lie higher or slow the step."]}, "run_times": ["search for the lowest product with the learned potential PET-MAD and D3(BJ), 2 runs (126 to 133 atoms): 395 to 703 s each on 16 vCPUs (AMD EPYC, Intel Xeon).", "first guesses at the step's saddles with the learned potential PET-MAD and D3(BJ), 2 runs (126 to 133 atoms): 310 to 628 s each on 16 vCPUs (AMD EPYC, Intel Xeon).", "relaxations with a learned potential, and not DFT, 3 runs (115 to 126 atoms): 31 to 50 s each on one shared H100.", "checks of the proposed structures with the learned potential PET-MAD and D3(BJ), 3 runs (126 to 133 atoms): 76 to 444 s each on 8 vCPUs (AMD EPYC).", "r²SCAN+rVV10 relaxation in our DFT code, with the learned potential PET-MAD choosing the steps, 18 runs (112 to 126 atoms): 32 to 3,341 s each on 16 vCPUs (AMD EPYC, Intel Xeon).", "r²SCAN+rVV10 single point in our DFT code, with a search for lower electronic states, 21 runs (112 to 126 atoms): 43 to 524 s each on 16 vCPUs (AMD EPYC, Intel Xeon).", "r²SCAN+rVV10 relaxation of a molecule in our DFT code, with the learned potential PET-MAD choosing the steps (21 atoms): 61 s on 16 vCPUs (AMD EPYC).", "r²SCAN+rVV10 single point of a molecule in our DFT code, with a search for lower electronic states (21 atoms): 43 s on 16 vCPUs (Intel Xeon).", "search for the step's paths with the learned potential PET-MAD and D3(BJ) (126 atoms): 8,164 s on 16 vCPUs (AMD EPYC).", "searches for saddles and their ends with a learned potential, and not DFT, 3 runs (126 atoms): 18 to 447 s each on one shared H100.", "turning groups about their bonds, with no energies: 2 s on 4 vCPUs (Intel Xeon).", "r²SCAN+rVV10 relaxation of a molecule in our DFT code, with the learned potential PET-MAD choosing the steps, 3 runs (4 to 11 atoms): 14 to 65 s each on 8 vCPUs (AMD EPYC, Intel Xeon).", "r²SCAN+rVV10 single point of a molecule in our DFT code, with a search for lower electronic states, 3 runs (4 to 11 atoms): 18 to 112 s each on 8 vCPUs (AMD EPYC, Intel Xeon).", "r²SCAN+rVV10 search for saddles and their ends in our DFT code, with the learned potential PET-MAD choosing the steps (126 atoms): 7,816 s on 16 vCPUs (Intel Xeon).", "rev-vdW-DF2 single point in our DFT code, with a search for lower electronic states, 2 runs (115 to 122 atoms): 151 to 244 s each on 16 vCPUs (Intel Xeon).", "RPBE single point in our DFT code, with a search for lower electronic states, 2 runs (115 to 122 atoms): 94 to 110 s each on 16 vCPUs (Intel Xeon).", "HSE06-D3(BJ) single point in our DFT code, with a search for lower electronic states, 2 runs (115 to 122 atoms): 23 to 27 s each on one H100.", "ωB97M-V single point in our DFT code, with a search for lower electronic states, 2 runs (115 to 122 atoms): 52 to 59 s each on one H100.", "rev-vdW-DF2 single point of a molecule in our DFT code, with a search for lower electronic states, 2 runs (4 to 11 atoms): 10 to 79 s each on 8 vCPUs (AMD EPYC, Intel Xeon).", "RPBE single point of a molecule in our DFT code, with a search for lower electronic states, 2 runs (4 to 11 atoms): 6 to 12 s each on 8 vCPUs (AMD EPYC, AMD EPYC 9755).", "HSE06-D3(BJ) single point of a molecule in our DFT code, with a search for lower electronic states, 2 runs (4 to 11 atoms): 11 to 28 s each on 8 vCPUs (AMD EPYC, AMD EPYC 9755).", "ωB97M-V single point of a molecule in our DFT code, with a search for lower electronic states, 2 runs (4 to 11 atoms): 31 to 102 s each on 8 vCPUs (AMD EPYC, AMD EPYC 9755).", "rev-vdW-DF2 single points on 4 structures in our DFT code, with a search for lower electronic states (126 atoms): 377 s on 16 vCPUs (AMD EPYC).", "RPBE single points on 4 structures in our DFT code, with a search for lower electronic states (126 atoms): 967 s on 16 vCPUs (Intel Xeon).", "HSE06-D3(BJ) single points on 4 structures in our DFT code, with a search for lower electronic states (126 atoms): 80 s on one H100.", "ωB97M-V single points on 4 structures in our DFT code, with a search for lower electronic states (126 atoms): 235 s on one H100.", "r²SCAN+rVV10 force constants by finite differences in our DFT code, 5 runs (115 to 126 atoms): 1,667 to 9,908 s each on 16 vCPUs (Intel Xeon).", "r²SCAN+rVV10 force constants by finite differences in our DFT code, 2 runs (4 to 11 atoms): 44 to 283 s each on 8 vCPUs (AMD EPYC, AMD EPYC 9755)."]}